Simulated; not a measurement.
{"property": "adsorption energy", "adsorbate": "NO", "adsorbate_name": "nitric oxide", "adsorbate_formula": "NO", "surface": "Ru(0001), with a quarter layer of O in hcp hollows (2×2)", "series": ["Adsorption of light diatomic gases on Ru(0001), with a quarter layer of O in hcp hollows (2×2), changing the molecule", "Adsorption of NO on metals with adsorbed O, changing the metal, with its usual cover of O", "Adsorption of NO on the metals, nitrides and oxides that meet in selective deposition, changing the surface", "Adsorption of NO on Ru(0001), changing how the surface is ended"], "definition": "The energy of the slab with one adsorbate, less those of the relaxed clean slab and the free adsorbate, so that a negative one means binding. It has no zero-point, thermal or spin–orbit term.", "method": "Plane-wave PAW DFT, with a dipole correction and Gaussian smearing of 0.2 eV, extrapolated to none. r²SCAN+rVV10 relaxed the slabs at a cutoff of 570 eV with a shifted 2×2 mesh, and their energies are single points with a shifted 3×3 mesh. rev-vdW-DF2, vdW-DF2 and RPBE each relaxed the lowest structure and its references again, with no search of its own (so a looser form may be lower in it) and with the slab scaled to its own lattice, at 510 eV (570 for vdW-DF2). The free adsorbate is in a box, at Γ with 0.01 eV of smearing. The DFT code's cutoffs are the middle of a smooth edge, and its single points have its search for lower electronic states. The slab's runs have no spin, and that with the adsorbate was tested for a magnetic state.", "slab": "The slab was cut from the bulk crystal, with 4 atomic layers. The lowest 2 are held at the bulk's places. Its cell has 64 Ru and 4 O, and one adsorbate on one side, which is 0.99 per nm².", "search": "The learned potential PET-MAD with D3 and another learned potential proposed poses from 208 starts and 24 further moves. DFT took a few steps in 10 trials, and went on to relax 2. The search was for the whole molecule, and didn't look for its reactions, whose products may lie much lower. Starts were put in contact, so a barrier may lie between the gas and a structure here.", "known_errors": "This sort of face wasn't checked against measurements. On others r²SCAN+rVV10 mostly bound small adsorbates too strongly, with mean errors of 23% for atoms, radicals and CO on bare metals, 31% for other molecules there and 41% on bare conducting compounds. Against the RPA on its own structures, on Cu, Ru, Mo and TiN, r²SCAN+rVV10 bound molecules more strongly by 0.42 eV on average (44%, in 38 cases), and atoms and radicals by 0.45 eV (12%, in 17). rev-vdW-DF2 did so by 21% and 13%. In 70 random cases, two searches that were at least as thorough as this one differed by over 0.05 eV in five (by up to 1.2 eV, or about 50%), and in a sixth only one of them found a minimum with the molecule whole. So a lower structure is missed in a few per cent or more. In 25 cases, 1.3 to 2 times the area moved the energy by 0.02 eV on average (1%), and 0.19 at most. On ten metallic faces two more held layers moved CO's and O's energies by 0.06 eV on average (2%), and by 0.13 at most.", "adsorption_energy_eV": {"r²SCAN+rVV10": -2.72, "rev-vdW-DF2": -2.71, "vdW-DF2": -2.23, "RPBE": -2.21}, "agreement": "The 4 functionals agree on the sign. They span 0.51 eV, or 19% of r²SCAN+rVV10's value.", "log10_of_the_desorption_rate_per_s": {"about": "Only an estimate, which takes the binding energy for the barrier. Its prefactor of 1e15 per second is assumed, and could be off by two or three powers of ten. Each 0.1 eV of error in the energy is about another, and r²SCAN+rVV10 mostly binds too strongly, so the true rate is probably higher, and may lie outside the range. A reaction may come first.", "150 °C": {"r²SCAN+rVV10": -17, "range_over_the_functionals": [-17, -11]}, "300 °C": {"r²SCAN+rVV10": -9, "range_over_the_functionals": [-9, -4]}}, "in_r²SCAN+rVV10": {"geometry": {"about": "A bond here is a distance within 0.4 Å of the sum of two covalent radii, or 0.3 Å with H.", "binding": "Its N is bonded to 1 Ru of the surface.", "bonds_to_the_surface": {"adsorbate N to surface Ru": {"ang": [1.75], "bond_index_ICOBI": [1.24]}}, "height_of_its_lowest_N_over_the_outermost_O_ang": 0.82, "its_most_changed_bonds_free_and_adsorbed_ang": {"N–O": [[1.146, 1.155]]}, "largest_move_in_the_slab_but_for_H_ang": {"Ru": 0.29}, "shortest_distance_to_its_periodic_images_ang": 10.79}, "parts_of_the_energy_eV": {"straining_the_slab": 0.51, "straining_the_adsorbate": 0.0, "joining_the_two_in_those_shapes": -3.23}, "rVV10's_term_within_the_whole_eV": -0.17, "bader_charges_e": {"net_on_the_adsorbate's_atoms": -0.28, "at_its_closest_bonds_before_and_after": {"adsorbate N": [0.45, 0.11], "surface Ru": [-0.01, 0.3]}}, "dipole_of_the_free_adsorbate_debye": 0.18, "work_function_clean_and_covered_eV": [5.29, 5.29], "d_band_centre_of_the_clean_site_from_the_fermi_level_eV": {"Ru": -1.64}, "moments_muB": {"free_adsorbate": 1.0, "clean_slab": 0.0, "slab_with_the_adsorbate": 0.0, "of_which_on_the_adsorbate_by_hirshfeld": 0.0}, "vibrations": {"about": "Harmonic and unscaled. The slab is fixed. Modes against the surface are rough, and those under 100 cm⁻¹ aren't listed.", "free_per_cm": [1957], "adsorbed_per_cm": [1847, 528, 451, 450], "change_of_zero_point_energy_on_adsorption_eV": 0.09}, "other_relaxed_structures": [{"binding": "Its N is bonded to 3 Ru of the surface, in a hollow with an atom of the next layer beneath it.", "closest_bonds": ["adsorbate N to surface Ru (which had 1 O among its neighbours), 2.03 Å", "adsorbate N to surface Ru (which had 1 O among its neighbours), 2.03 Å"], "energy_from_the_same_zero_eV": -2.4}], "structure": {"about": "In Å, from the slab's nearest atom, with z along the outward normal.", "cell_ang": [[10.788, 0.0, 0.0], [-5.394, 9.343, 0.0], [0.0, 0.0, 24.0]], "adsorbate": ["N 0.00 -0.01 1.75", "O 0.01 -0.01 2.90"], "nearest_atoms_of_the_slab": ["Ru 0.00 0.00 0.00", "O -2.71 -1.57 0.92", "O 2.72 -1.57 0.92", "O 0.01 3.13 0.92", "Ru 1.28 -2.39 -0.21", "Ru -1.27 -2.40 -0.20", "Ru 2.71 0.09 -0.21", "Ru 1.44 2.30 -0.20", "Ru -2.71 0.09 -0.21", "Ru -1.43 2.30 -0.21"]}}, "as_the_other_functionals_relaxed_it": {"rev-vdW-DF2": {"lattice_longer_by_percent": 0.5, "bond_from_its_N_to_Ru_ang": 1.76}, "vdW-DF2": {"lattice_longer_by_percent": 3.6, "bond_from_its_N_to_Ru_ang": 1.79}, "RPBE": {"lattice_longer_by_percent": 1.4, "bond_from_its_N_to_Ru_ang": 1.76}}, "orbital_levels_from_the_vacuum_eV": {"about": "An empty level within 1.2 eV of the vacuum is left out.", "r²SCAN+rVV10": {"free_adsorbate": {"highest_filled": -4.91, "lowest_empty": -3.91}}}, "runs_below": "They are those on the slab with its adsorbate, and any that ran out of memory. The references' had like inputs, and are left out with their warnings. The first steps were stopped after six on purpose, which the DFT code can call a failure.", "run_times": ["relaxations with a learned potential, and not DFT (70 atoms): 16 s on one shared H100.", "search for poses with the learned potential PET-MAD-S 1.6.0 and D3 (70 atoms): 281 s on 16 vCPUs (Intel Xeon).", "r²SCAN+rVV10 first steps from several poses in the DFT code, 3 runs (70 atoms): 578 to 1,223 s each on 8 vCPUs (AMD EPYC).", "r²SCAN+rVV10 forces at displaced structures, for vibrations, in the DFT code (70 atoms): 565 s on 8 vCPUs (AMD EPYC).", "r²SCAN+rVV10 single point (70 atoms): 1,024 s on 16 vCPUs (Intel Xeon).", "r²SCAN+rVV10 single point (70 atoms): 609 s on 8 vCPUs (Intel Xeon).", "rev-vdW-DF2 relaxation (70 atoms): 86 s on 8 vCPUs (AMD EPYC).", "rev-vdW-DF2 single point (70 atoms): 82 s on 8 vCPUs (AMD EPYC).", "vdW-DF2 relaxation (70 atoms): 108 s on 8 vCPUs (AMD EPYC).", "vdW-DF2 single point (70 atoms): 141 s on 8 vCPUs (Intel Xeon).", "RPBE relaxation (70 atoms): 149 s on 8 vCPUs (Intel Xeon).", "RPBE single point (70 atoms): 78 s on 8 vCPUs (AMD EPYC)."]}